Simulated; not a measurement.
{"formula": "AgH3F6", "space_group": "P-1", "property": "Bader charges", "method": {"name": "r²SCAN+rVV10, with Bader's analysis of the density", "program": "our DFT code", "known_error": "In our tests on over 100 crystals, our DFT code's and VASP's mean charges of an element differed by 0.01 e in the median, and by about 0.3 e at most, in perchlorates, where our DFT code's match a calculation with all the electrons."}, "notes": ["Sites are numbered by element in the order of the structure's list, and are given only where an element's atoms differ by 0.05 e or more.", "A Bader charge is not an oxidation state: in a salt it's usually smaller, and in an alloy it also counts how the atoms share the space.", "Our own script averages the atoms' charges, and gives any maximum of the density on a bond between two like atoms of a non-metal or metalloid to those atoms.", "The remaining notes are on the crystal's structure and ground state.", "In our tests on oxides and fluorides of Cu or Ag that is beyond divalent, the gap in r²SCAN+rVV10 was typically 45 to 65% narrower than HSE06's, which may itself be too wide."], "values": {"mean_charges_e": {"Ag": 1.6, "H": 0.76, "F": -0.65}, "charges_of_unlike_sites_e": {"F1": -0.55, "F2": -0.77, "F3": -0.55, "F4": -0.75, "F5": -0.75, "F6": -0.5}, "mean_basin_volumes_Å3": {"Ag": 13.2, "H": 1.0, "F": 14.9}}, "structure": {"cell": {"a": 5.137, "b": 5.836, "c": 7.273, "alpha": 95.41, "beta": 98.79, "gamma": 98.04}, "sites": [["Ag", "1a", 0, 0, 0], ["Ag", "1e", -0.5, -0.5, 0], ["H", "2i", -0.0068, 0.5058, 0.3069], ["H", "2i", 0.2553, 1.0047, 0.6185], ["H", "2i", 0.7514, 0.7377, 0.5803], ["F", "2i", 0.2837, 0.4228, 0.7588], ["F", "2i", 0.2091, -0.0829, 0.717], ["F", "2i", 0.1525, 0.7304, 0.0541], ["F", "2i", 0.173, 0.4944, 0.3608], ["F", "2i", 0.3102, 0.1186, 0.4437], ["F", "2i", 0.3572, 0.1986, 0.0795]], "relaxed_in": "r²SCAN+rVV10", "starting_structure": "a calculated one from the Alexandria database"}, "ground_state": {"method": "r²SCAN+rVV10", "program": "our DFT code", "energy_above_hull_meV_per_atom": 27, "magnetic_order": "none"}, "run_times": {"this_property": ["Our DFT code, r²SCAN+rVV10 single point with Bader charges (20 atoms, 200 k-points): 23 s on 16 vCPUs (Intel Xeon)."]}}